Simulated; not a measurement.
{"formula": "Na3MoO4Cl", "space_group": "P4/nmm", "property": "the band gap in LAK, TASK, mTASK or HLE17, semilocal stand-ins for a hybrid", "method": {"name": "a meta-GGA made for gaps, starting from the crystal as relaxed in r²SCAN", "program": "VASP 6.6.1", "settings": {"functional": "mTASK"}, "run_in": "mTASK", "in_general": "Each meta-GGA is self-consistent on the ground state's structure and magnetic order, without spin–orbit coupling. Against measured gaps, our mean signed errors for s–p semiconductors and for insulators over 4.5 eV were: TASK +0.1 and −0.5 eV, mTASK +0.4 and +0.5, LAK −0.2 and −2.4, HLE17 −0.3 and −1.7, and r²SCAN −0.6 and −2.5. All were low for oxides with empty d shells, and TASK averaged −0.7 in oxides and fluorides. VASP gives the levels, and our own scripts find the band edges. Any check in GPAW calls Libxc through a wrapper of our own for LAK and HLE17, and makes some of its PAW files afresh."}, "structure": {"origin_choice": 2, "cell": {"a": 7.456, "c": 5.304}, "sites": [["Na", "2c", 0.25, 0.25, 0.3566], ["Na", "4d", 0, 0, 0], ["Mo", "2b", 0.75, 0.25, 0.5], ["O", "8i", 0.25, 0.5602, 0.299], ["Cl", "2c", 0.25, 0.25, 0.8415]], "relaxed_in": "r²SCAN", "starting_structure": "a measured one from the Crystallography Open Database"}, "values": {"band_gap_in_mTASK_in_eV": 5.57, "excess_of_the_least_direct_gap_over_the_band_gap_in_mTASK_in_eV": 0.05}, "notes_on_the_results": {"notes": ["Band gap in mTASK, by VASP, on the structure that r²SCAN gave: 5.57 eV, indirect, from Z to Γ. The least direct gap is 5.62 eV, at Γ.", "Band gap in r²SCAN itself, by our DFT code in the ground state: 4.80 eV, indirect, from Z to Γ."]}, "run_times": {"this_calculation": ["VASP, mTASK ground state and band-edge search (18 atoms, 45 k-points): 4.8 min on 16 vCPUs (AMD EPYC)."]}}